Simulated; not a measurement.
{"formula": "SrCu3Se3", "space_group": "R-3", "property": "plasma frequency and Fermi velocity", "method": {"name": "r²SCAN", "program": "The DFT code and BoltzTraP2 26.3.1", "known_error": "In our tests on 28 metals, its plasma frequencies missed the measured ones by 13% in the median and were mostly too high, most of all in the magnets Fe and FeSn, at 1.7 and 2.6 times the measured."}, "notes": ["BoltzTraP2 interpolated the bands from 332 irreducible k-points. The sums over the Fermi surface are at 300 K, without spin–orbit coupling. The plasma frequency is Drude's, unscreened. All electrons are taken to have one mean free path λ, which isn't calculated. Correlations that make electrons heavier are left out."], "structure": {"cell": {"a": 6.973, "c": 21.604}, "sites": [["Sr", "6c", 0, 0, 0.1665], ["Cu", "18f", 0.0017, 0.3425, 0.6264], ["Se", "18f", 0.0009, 0.3271, 0.4083]], "relaxed_in": "r²SCAN", "starting_structure": "a calculated one from the Alexandria database"}, "values": {"plasma_frequency_eV": 2.15, "rms_fermi_velocity_1e5_m_per_s": 2.6, "resistivity_times_mean_free_path_1e-16_ohm_m2": 30.3, "lowest_plasma_frequency_eV": 1.49, "highest_plasma_frequency_eV": 2.41, "resistivity_times_mean_free_path_along_best_axis_1e-16_ohm_m2": 24.0, "resistivity_times_mean_free_path_along_worst_axis_1e-16_ohm_m2": 63.7}, "ground_state": {"method": "r²SCAN", "program": "dft", "energy_above_hull_meV_per_atom": 54, "magnetic_order": "none"}, "notes_on_the_results": {"notes": ["The plasma frequency is 2.41 eV in the ab plane and 1.49 along c, with a root mean square of 2.15. On their own k-mesh, these sums have 0.57 states per eV and atom at the Fermi level.", "The resistivity times λ is 24.0 × 10⁻¹⁶ Ω m² in the ab plane and 63.7 along c, with a harmonic mean of 30.3."]}, "run_times": {"this_property": ["r²SCAN single point with band energies, 5 runs (14 atoms, 196 k-points): from 9 s (bands at 43 k-points) to 1.8 min (bands at 320 k-points) on 16 vCPUs, summing to 3.5 min.", "BoltzTraP2, band interpolation and Boltzmann transport, 3 runs (14 atoms, 6 bands): from 2 s (43 irreducible k-points) to 3 s (332 irreducible k-points) on 4 vCPUs (AMD EPYC), summing to 8 s.", "Together these used 56 vCPU-minutes."]}}